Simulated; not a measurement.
{"series": "On MnCl₂(10-14), one Mn atom takes one acnac after another", "what_changes": "their number", "about": "These values are gathered from the members' own records, and the series may have further members that aren't given here. A pair of members is compared in the methods that have both. The methods disagree on it if two put it in opposite orders, each by more than any stated margin, and it's otherwise too close to tell if one is within that margin. Signs are counted likewise. A percentage is null where the mean size is within the margin. Agreement between methods doesn't show that they're right.", "quantities": [{"quantity": "the energy to take up the last ligand from its acid, in eV", "methods_and_checks": ["A model of a step in thermal atomic layer etching. Materials and reagents are varied systematically, so this pair needn't be a known or workable etch. Each value is the energy of its equation's right side less the left, so a large positive one is a very unfavourable step. What isn't in square brackets is a gas. Each gas is the one written molecule, though some would condense or form dimers, as those of Al and Ga do strongly. Plane-wave PAW DFT, with no zero-point terms. Learned potentials proposed the structures, r²SCAN+rVV10 converged them, and any other method is a single point on those. RPBE has no dispersion term, so can put a state that dispersion binds, as it does a large adsorbed molecule, far too high. This sort missed our check against the temperatures at which chlorosilanes and TiCl₄ begin to etch fluoride powders, which tests only an order. Over 17 cases, the energy of an atom's whole removal from one flat face in r²SCAN+rVV10 put 28 of 38 like pairs (74%) in the measured order, where the mark was 75% and chance gives 50%. Those cases rest on seven slabs, and no other ligand or sort of surface was tested. With two or more ligands on the atom, one search alone can miss a far lower form. "], "members": [{"member": "1", "note": "[surface] + Hacnac → [Mn with 1 acnac] + HCl. acnac is 4-iminopent-2-en-2-olate.", "r²SCAN+rVV10": 0.3, "HSE06-D3(BJ)": 0.35, "rev-vdW-DF2": 0.33, "RPBE": 0.84, "ωB97M-V": 0.22}, {"member": "2", "note": "[Mn with 1 acnac] + Hacnac → [Mn with 2 acnac] + HCl. acnac is 4-iminopent-2-en-2-olate. Its own record lists a doubt.", "r²SCAN+rVV10": 0.35, "HSE06-D3(BJ)": 0.46, "rev-vdW-DF2": 0.41, "RPBE": 1.23, "ωB97M-V": 0.3}], "agreement": {"margin": 0.03, "all methods but RPBE": {"on_each_member's_sign": {"agree": 2, "disagree": 0}, "on_each_pair's_order": {"agree": 1, "disagree": 0}}, "all methods": {"on_each_member's_sign": {"agree": 2, "disagree": 0}, "on_each_pair's_order": {"agree": 1, "disagree": 0}}, "HSE06-D3(BJ) against r²SCAN+rVV10": {"on_each_member's_sign": {"agree": 2, "disagree": 0}, "on_each_pair's_order": {"agree": 1, "disagree": 0}, "mean_difference": 0.08, "mean_absolute_difference_as_percent_of_the_mean_size": 24.6, "mean_absolute_difference_in_changes_between_members_as_percent_of_their_mean_size": 120.0}, "rev-vdW-DF2 against r²SCAN+rVV10": {"on_each_member's_sign": {"agree": 2, "disagree": 0}, "on_each_pair's_order": {"agree": 1, "disagree": 0}, "mean_difference": 0.045, "mean_absolute_difference_as_percent_of_the_mean_size": 13.8, "mean_absolute_difference_in_changes_between_members_as_percent_of_their_mean_size": 60.0}, "ωB97M-V against r²SCAN+rVV10": {"on_each_member's_sign": {"agree": 2, "disagree": 0}, "on_each_pair's_order": {"agree": 1, "disagree": 0}, "mean_difference": -0.065, "mean_absolute_difference_as_percent_of_the_mean_size": 20.0, "mean_absolute_difference_in_changes_between_members_as_percent_of_their_mean_size": 60.0}, "RPBE against r²SCAN+rVV10": {"on_each_member's_sign": {"agree": 2, "disagree": 0}, "on_each_pair's_order": {"agree": 1, "disagree": 0}, "mean_difference": 0.71, "mean_absolute_difference_as_percent_of_the_mean_size": 218.5, "mean_absolute_difference_in_changes_between_members_as_percent_of_their_mean_size": 680.0}}}, {"quantity": "the energy for the atom to leave with its ligands, in eV", "methods_and_checks": ["A model of a step in thermal atomic layer etching. Materials and reagents are varied systematically, so this pair needn't be a known or workable etch. Each value is the energy of its equation's right side less the left, so a large positive one is a very unfavourable step. What isn't in square brackets is a gas. Each gas is the one written molecule, though some would condense or form dimers, as those of Al and Ga do strongly. Plane-wave PAW DFT, with no zero-point terms. Learned potentials proposed the structures, r²SCAN+rVV10 converged them, and any other method is a single point on those. RPBE has no dispersion term, so can put a state that dispersion binds, as it does a large adsorbed molecule, far too high. This sort missed our check against the temperatures at which chlorosilanes and TiCl₄ begin to etch fluoride powders, which tests only an order. Over 17 cases, the energy of an atom's whole removal from one flat face in r²SCAN+rVV10 put 28 of 38 like pairs (74%) in the measured order, where the mark was 75% and chance gives 50%. Those cases rest on seven slabs, and no other ligand or sort of surface was tested. With two or more ligands on the atom, one search alone can miss a far lower form. "], "members": [{"member": "1", "note": "[Mn with 1 acnac] → [vacancy] + MnCl(acnac).", "r²SCAN+rVV10": 2.46, "HSE06-D3(BJ)": 2.63, "rev-vdW-DF2": 1.97, "RPBE": 0.37, "ωB97M-V": 2.76}, {"member": "2", "note": "[Mn with 2 acnac] → [vacancy] + Mn(acnac)₂. In r²SCAN+rVV10 another spin of Mn(acnac)₂ lies within 0.3 eV, which the other methods didn't calculate and may prefer. The Mn ion's spin changes, on which methods differ much. Its own record lists a doubt.", "r²SCAN+rVV10": 2.36, "HSE06-D3(BJ)": 3.02, "rev-vdW-DF2": 1.39, "RPBE": -0.58, "ωB97M-V": 3.45}], "agreement": {"margin": 0.03, "all methods but RPBE": {"on_each_member's_sign": {"agree": 2, "disagree": 0}, "on_each_pair's_order": {"agree": 0, "disagree": 1}}, "all methods": {"on_each_member's_sign": {"agree": 1, "disagree": 1}, "on_each_pair's_order": {"agree": 0, "disagree": 1}}, "HSE06-D3(BJ) against r²SCAN+rVV10": {"on_each_member's_sign": {"agree": 2, "disagree": 0}, "on_each_pair's_order": {"agree": 0, "disagree": 1}, "mean_difference": 0.415, "mean_absolute_difference_as_percent_of_the_mean_size": 17.2, "mean_absolute_difference_in_changes_between_members_as_percent_of_their_mean_size": 490.0}, "rev-vdW-DF2 against r²SCAN+rVV10": {"on_each_member's_sign": {"agree": 2, "disagree": 0}, "on_each_pair's_order": {"agree": 1, "disagree": 0}, "mean_difference": -0.73, "mean_absolute_difference_as_percent_of_the_mean_size": 30.3, "mean_absolute_difference_in_changes_between_members_as_percent_of_their_mean_size": 480.0}, "ωB97M-V against r²SCAN+rVV10": {"on_each_member's_sign": {"agree": 2, "disagree": 0}, "on_each_pair's_order": {"agree": 0, "disagree": 1}, "mean_difference": 0.695, "mean_absolute_difference_as_percent_of_the_mean_size": 28.8, "mean_absolute_difference_in_changes_between_members_as_percent_of_their_mean_size": 790.0}, "RPBE against r²SCAN+rVV10": {"on_each_member's_sign": {"agree": 1, "disagree": 1}, "on_each_pair's_order": {"agree": 1, "disagree": 0}, "mean_difference": -2.51, "mean_absolute_difference_as_percent_of_the_mean_size": 104.4, "mean_absolute_difference_in_changes_between_members_as_percent_of_their_mean_size": 850.0}}}, {"quantity": "the energy of the whole removal from this site, in eV", "methods_and_checks": ["A model of a step in thermal atomic layer etching. Materials and reagents are varied systematically, so this pair needn't be a known or workable etch. Each value is the energy of its equation's right side less the left, so a large positive one is a very unfavourable step. What isn't in square brackets is a gas. Each gas is the one written molecule, though some would condense or form dimers, as those of Al and Ga do strongly. Plane-wave PAW DFT, with no zero-point terms. Learned potentials proposed the structures, r²SCAN+rVV10 converged them, and any other method is a single point on those. RPBE has no dispersion term, so can put a state that dispersion binds, as it does a large adsorbed molecule, far too high. This sort missed our check against the temperatures at which chlorosilanes and TiCl₄ begin to etch fluoride powders, which tests only an order. Over 17 cases, the energy of an atom's whole removal from one flat face in r²SCAN+rVV10 put 28 of 38 like pairs (74%) in the measured order, where the mark was 75% and chance gives 50%. Those cases rest on seven slabs, and no other ligand or sort of surface was tested. With two or more ligands on the atom, one search alone can miss a far lower form. "], "members": [{"member": "1", "note": "[surface] + Hacnac → [vacancy] + MnCl(acnac) + HCl.", "r²SCAN+rVV10": 2.76, "HSE06-D3(BJ)": 2.99, "rev-vdW-DF2": 2.3, "RPBE": 1.22, "ωB97M-V": 2.98}, {"member": "2", "note": "[surface] + 2 Hacnac → [vacancy] + Mn(acnac)₂ + 2 HCl. In r²SCAN+rVV10 another spin of Mn(acnac)₂ lies within 0.3 eV, which the other methods didn't calculate and may prefer. The Mn ion's spin changes, on which methods differ much. Its own record lists a doubt.", "r²SCAN+rVV10": 3.01, "HSE06-D3(BJ)": 3.83, "rev-vdW-DF2": 2.14, "RPBE": 1.49, "ωB97M-V": 3.97}], "agreement": {"margin": 0.03, "all methods but RPBE": {"on_each_member's_sign": {"agree": 2, "disagree": 0}, "on_each_pair's_order": {"agree": 0, "disagree": 1}}, "all methods": {"on_each_member's_sign": {"agree": 2, "disagree": 0}, "on_each_pair's_order": {"agree": 0, "disagree": 1}}, "HSE06-D3(BJ) against r²SCAN+rVV10": {"on_each_member's_sign": {"agree": 2, "disagree": 0}, "on_each_pair's_order": {"agree": 1, "disagree": 0}, "mean_difference": 0.525, "mean_absolute_difference_as_percent_of_the_mean_size": 18.2, "mean_absolute_difference_in_changes_between_members_as_percent_of_their_mean_size": 236.0}, "rev-vdW-DF2 against r²SCAN+rVV10": {"on_each_member's_sign": {"agree": 2, "disagree": 0}, "on_each_pair's_order": {"agree": 0, "disagree": 1}, "mean_difference": -0.665, "mean_absolute_difference_as_percent_of_the_mean_size": 23.1, "mean_absolute_difference_in_changes_between_members_as_percent_of_their_mean_size": 164.0}, "ωB97M-V against r²SCAN+rVV10": {"on_each_member's_sign": {"agree": 2, "disagree": 0}, "on_each_pair's_order": {"agree": 1, "disagree": 0}, "mean_difference": 0.59, "mean_absolute_difference_as_percent_of_the_mean_size": 20.5, "mean_absolute_difference_in_changes_between_members_as_percent_of_their_mean_size": 296.0}, "RPBE against r²SCAN+rVV10": {"on_each_member's_sign": {"agree": 2, "disagree": 0}, "on_each_pair's_order": {"agree": 1, "disagree": 0}, "mean_difference": -1.53, "mean_absolute_difference_as_percent_of_the_mean_size": 53.0, "mean_absolute_difference_in_changes_between_members_as_percent_of_their_mean_size": 8.0}}}, {"quantity": "the energy of the whole removal from the bulk crystal, in eV", "methods_and_checks": ["A model of a step in thermal atomic layer etching. Materials and reagents are varied systematically, so this pair needn't be a known or workable etch. Each value is the energy of its equation's right side less the left, so a large positive one is a very unfavourable step. What isn't in square brackets is a gas. Each gas is the one written molecule, though some would condense or form dimers, as those of Al and Ga do strongly. Plane-wave PAW DFT, with no zero-point terms. Learned potentials proposed the structures, r²SCAN+rVV10 converged them, and any other method is a single point on those. RPBE has no dispersion term, so can put a state that dispersion binds, as it does a large adsorbed molecule, far too high. This sort missed our check against the temperatures at which chlorosilanes and TiCl₄ begin to etch fluoride powders, which tests only an order. Over 17 cases, the energy of an atom's whole removal from one flat face in r²SCAN+rVV10 put 28 of 38 like pairs (74%) in the measured order, where the mark was 75% and chance gives 50%. Those cases rest on seven slabs, and no other ligand or sort of surface was tested. With two or more ligands on the atom, one search alone can miss a far lower form. "], "members": [{"member": "1", "note": "[Mn's share of the crystal] + Hacnac → MnCl(acnac) + HCl.", "r²SCAN+rVV10": 2.24, "HSE06-D3(BJ)": 2.38, "rev-vdW-DF2": 1.89, "RPBE": 1.01, "ωB97M-V": 2.36}, {"member": "2", "note": "[Mn's share of the crystal] + 2 Hacnac → Mn(acnac)₂ + 2 HCl. In r²SCAN+rVV10 another spin of Mn(acnac)₂ lies within 0.3 eV, which the other methods didn't calculate and may prefer. The Mn ion's spin changes, on which methods differ much. Its own record lists a doubt.", "r²SCAN+rVV10": 2.5, "HSE06-D3(BJ)": 3.22, "rev-vdW-DF2": 1.73, "RPBE": 1.29, "ωB97M-V": 3.35}], "agreement": {"margin": 0.03, "all methods but RPBE": {"on_each_member's_sign": {"agree": 2, "disagree": 0}, "on_each_pair's_order": {"agree": 0, "disagree": 1}}, "all methods": {"on_each_member's_sign": {"agree": 2, "disagree": 0}, "on_each_pair's_order": {"agree": 0, "disagree": 1}}, "HSE06-D3(BJ) against r²SCAN+rVV10": {"on_each_member's_sign": {"agree": 2, "disagree": 0}, "on_each_pair's_order": {"agree": 1, "disagree": 0}, "mean_difference": 0.43, "mean_absolute_difference_as_percent_of_the_mean_size": 18.1, "mean_absolute_difference_in_changes_between_members_as_percent_of_their_mean_size": 223.1}, "rev-vdW-DF2 against r²SCAN+rVV10": {"on_each_member's_sign": {"agree": 2, "disagree": 0}, "on_each_pair's_order": {"agree": 0, "disagree": 1}, "mean_difference": -0.56, "mean_absolute_difference_as_percent_of_the_mean_size": 23.6, "mean_absolute_difference_in_changes_between_members_as_percent_of_their_mean_size": 161.5}, "ωB97M-V against r²SCAN+rVV10": {"on_each_member's_sign": {"agree": 2, "disagree": 0}, "on_each_pair's_order": {"agree": 1, "disagree": 0}, "mean_difference": 0.485, "mean_absolute_difference_as_percent_of_the_mean_size": 20.5, "mean_absolute_difference_in_changes_between_members_as_percent_of_their_mean_size": 280.8}, "RPBE against r²SCAN+rVV10": {"on_each_member's_sign": {"agree": 2, "disagree": 0}, "on_each_pair's_order": {"agree": 1, "disagree": 0}, "mean_difference": -1.22, "mean_absolute_difference_as_percent_of_the_mean_size": 51.5, "mean_absolute_difference_in_changes_between_members_as_percent_of_their_mean_size": 7.7}}}]}